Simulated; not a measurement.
{"formula": "BaTi5O11", "space_group": "P2_1/c", "property": "formation and cohesive energy", "units": {"formation energy": "eV per atom", "cohesive energy": "eV per atom"}, "notes": ["The measured volume is a single paper's, mostly at room temperature, and other papers' can differ from it by 1 or 2%.", "These energies are for 0 K, without zero-point motion, and without spin–orbit coupling unless their method names it.", "The starting structure is a measured one from the Crystallography Open Database, with 68 atoms in the primitive cell.", "A method without structure_from relaxed the crystal itself. Its time sums all of its runs on this crystal, with any search of magnetic orders. A method with structure_from starts from that ground state, whose runs its time leaves out, and so does one with relaxed_again_from, which then relaxes the crystal by its own method. Runs on elements and free atoms, which many crystals share, are mostly left out too. Machines differ, so like runs' times can differ severalfold. K-points are counted before symmetry."], "calculated": {"the local density approximation": [{"method": "LDA", "program": "dft", "notes": ["Its PAW files were made for PBE, and in tests two programs' LDA formation energies typically differed by 0.01 eV per atom, and by 0.02 in oxides."], "values": {"formation energy": -3.439}, "volume_above_measured_percent": -3.6, "vCPU_hours": 0.59, "longest_run": "LDA single point with band energies (68 atoms, 12 k-points, bands at 47 k-points): 53 s on 16 vCPUs (AMD EPYC)"}], "GGAs": [{"method": "BLYP", "program": "dft", "values": {"formation energy": -3.215}, "volume_above_measured_percent": 7.3, "vCPU_hours": 0.72, "longest_run": "BLYP single point with band energies (68 atoms, 12 k-points, bands at 76 k-points): 53 s on 16 vCPUs (AMD EPYC)"}, {"method": "PBE", "program": "dft", "values": {"formation energy": -3.08}, "volume_above_measured_percent": 3.4, "vCPU_hours": 0.63, "longest_run": "PBE single point with band energies (68 atoms, 12 k-points, bands at 28 k-points): 37 s on 16 vCPUs (AMD EPYC)"}, {"method": "PBEsol", "program": "dft", "values": {"formation energy": -3.168}, "volume_above_measured_percent": -0.6, "vCPU_hours": 0.68, "longest_run": "PBEsol single point with band energies (68 atoms, 12 k-points, bands at 46 k-points): 38 s on 16 vCPUs (AMD EPYC)"}, {"method": "revPBE", "program": "dft", "values": {"formation energy": -2.922}, "volume_above_measured_percent": 6.1, "vCPU_hours": 0.83, "longest_run": "revPBE single point with band energies (68 atoms, 12 k-points, bands at 74 k-points): 74 s on 16 vCPUs (AMD EPYC)"}, {"method": "RPBE", "program": "dft", "values": {"formation energy": -2.91}, "volume_above_measured_percent": 7.3, "vCPU_hours": 0.78, "longest_run": "RPBE single point with band energies (68 atoms, 12 k-points, bands at 76 k-points): 67 s on 16 vCPUs (AMD EPYC)"}], "GGAs with dispersion forces": [{"method": "PBE+D3", "program": "dft", "values": {"formation energy": -3.115}, "volume_above_measured_percent": 0.8, "vCPU_hours": 0.71, "longest_run": "PBE+D3 single point with band energies (68 atoms, 12 k-points, bands at 46 k-points): 56 s on 16 vCPUs (AMD EPYC)"}, {"method": "revPBE+D3", "program": "dft", "values": {"formation energy": -2.996}, "volume_above_measured_percent": 0.6, "vCPU_hours": 0.7, "longest_run": "revPBE+D3 single point with band energies (68 atoms, 12 k-points, bands at 46 k-points): 54 s on 16 vCPUs (AMD EPYC)"}], "meta-GGAs": [{"method": "r²SCAN", "program": "dft", "notes": ["Its formation energy is from bcc Ba (space group Im-3m), ω-Ti (space group P6/mmm, lower in r²SCAN than its usual form) and O₂ molecules."], "values": {"formation energy": -3.369, "cohesive energy": 6.71}, "volume_above_measured_percent": 0.8, "vCPU_hours": 0.7, "longest_run": "r²SCAN single point with band energies (68 atoms, 12 k-points, bands at 46 k-points): 48 s on 16 vCPUs (AMD EPYC)"}, {"method": "r²SCAN+D3", "program": "dft", "values": {"formation energy": -3.39}, "volume_above_measured_percent": -0.3, "vCPU_hours": 0.61, "longest_run": "r²SCAN+D3 single point with band energies (68 atoms, 12 k-points, bands at 5 k-points): 32 s on 16 vCPUs (Intel Xeon)"}, {"method": "r²SCAN+D4", "program": "dft", "values": {"formation energy": -3.423}, "volume_above_measured_percent": 0.0, "vCPU_hours": 0.74, "longest_run": "r²SCAN+D4 single point (68 atoms, 48 k-points): 43 s on 16 vCPUs (AMD EPYC)"}, {"method": "r²SCAN+rVV10", "program": "dft", "values": {"formation energy": -3.426, "cohesive energy": 6.85}, "volume_above_measured_percent": -0.3, "vCPU_hours": 0.65, "longest_run": "r²SCAN+rVV10 single point with band energies (68 atoms, 12 k-points, bands at 46 k-points): 57 s on 16 vCPUs (AMD EPYC)", "notes_on_the_results": {"notes": ["Its formation energy is from bcc Ba (space group Im-3m), ω-Ti (space group P6/mmm, lower in r²SCAN+rVV10 than its usual form) and O₂ molecules."]}}], "hybrid functionals": [{"method": "HSE06", "program": "dft", "values": {"formation energy": -3.232}, "volume_above_measured_percent": 0.2, "vCPU_hours": 1.7, "longest_run": "HSE06 relaxation (68 atoms, 4 k-points, 6 steps): 1.7 min on 16 vCPUs (AMD EPYC)", "notes_on_the_results": {"notes": ["Its formation energy is from bcc Ba (space group Im-3m), ω-Ti (space group P6/mmm, ferrimagnetic in the lowest state that our search found in HSE06, unlike the real metal; HSE06 puts this form 38 meV per atom lower than hcp Ti) and O₂ molecules."]}}, {"method": "HSE06+D3", "program": "dft", "values": {"formation energy": -3.254}, "volume_above_measured_percent": -2.6, "vCPU_hours": 1.5, "longest_run": "HSE06+D3 relaxation (68 atoms, 4 k-points, 7 steps): 2.1 min on 16 vCPUs (AMD EPYC)", "notes_on_the_results": {"notes": ["Its formation energy is from bcc Ba (space group Im-3m), ω-Ti (space group P6/mmm, ferrimagnetic in the lowest state that our search found in HSE06+D3, unlike the real metal; HSE06+D3 puts this form 37 meV per atom lower than hcp Ti) and O₂ molecules."]}}, {"method": "HSEsol", "program": "dft", "values": {"formation energy": -3.326}, "volume_above_measured_percent": -2.3, "vCPU_hours": 13, "longest_run": "HSEsol relaxation (68 atoms, 4 k-points, 9 steps): 38 min on 16 vCPUs (AMD EPYC)", "notes_on_the_results": {"notes": ["Its formation energy is from bcc Ba (space group Im-3m), ω-Ti (space group P6/mmm, ferrimagnetic in the lowest state that our search found in HSEsol, unlike the real metal; HSEsol puts this form 27 meV per atom lower than hcp Ti) and O₂ molecules."]}}, {"method": "r²SCAN0", "program": "dft", "values": {"formation energy": -3.427}, "volume_above_measured_percent": -1.1, "vCPU_hours": 2.1, "longest_run": "r²SCAN0 relaxation (68 atoms, 4 k-points, 6 steps): 2.1 min on 16 vCPUs (AMD EPYC)", "notes_on_the_results": {"notes": ["Its formation energy is from bcc Ba (space group Im-3m), ω-Ti (space group P6/mmm, ferrimagnetic in the lowest state that our search found in r²SCAN0, unlike the real metal; r²SCAN0 puts this form 99 meV per atom lower than hcp Ti) and O₂ molecules."]}}]}}